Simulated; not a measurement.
{"formula": "Sr3IrGa", "space_group": "Pmmn", "property": "electric field gradients and quadrupole couplings", "method": {"name": "r²SCAN", "program": "dft", "known_error": "These runs use's own PAW data, which differ from the ground state's."}, "notes": ["The gradients are for atoms at rest. Vzz is the tensor's principal value of largest size. A coupling is the size of eQVzz/h, for the isotope's tabulated quadrupole moment Q (Stone, IAEA, INDC(NDS)-0833, 2021). A site's number counts its element's sites in the structure's order.", "Spin–orbit coupling is left out, which can move the gradients at and beside Ir. In our tests it moved some heavy elements' by next to nothing, and Bi's in Bi₂Se₃ by over half."], "caution": "Some of these results are doubtful; see the notes after them.", "values": {"sites": {"Sr1": {"Vzz_1e21_V_per_m2": 10.1, "asymmetry": 0.21, "isotope": "87Sr", "quadrupole_coupling_size_MHz": 74.8, "highest_NQR_line_MHz": 12.4}, "Sr2": {"Vzz_1e21_V_per_m2": 4.72, "asymmetry": 0.33, "isotope": "87Sr", "quadrupole_coupling_size_MHz": 34.8, "highest_NQR_line_MHz": 5.75}, "Ir": {"Vzz_1e21_V_per_m2": 10.5, "asymmetry": 0.71, "Vzz_axis": "along a", "isotope": "191Ir", "quadrupole_coupling_size_MHz": 207, "highest_NQR_line_MHz": 112}, "Ga": {"Vzz_1e21_V_per_m2": -6.52, "asymmetry": 0.2, "isotope": "69Ga", "quadrupole_coupling_size_MHz": 27.0, "highest_NQR_line_MHz": 13.6}}}, "structure": {"origin_choice": 2, "cell": {"a": 4.618, "b": 9.895, "c": 6.926}, "sites": [["Sr", "2a", 0.25, 0.25, 0.2351], ["Sr", "4e", 0.25, 0.0557, 0.7754], ["Ir", "2b", 0.25, 0.75, 0.0703], ["Ga", "2b", 0.25, 0.75, 0.4191]], "relaxed_in": "r²SCAN", "starting_structure": "a calculated one from the Alexandria database"}, "ground_state": {"method": "r²SCAN", "program": "dft", "energy_above_hull_meV_per_atom": 110, "magnetic_order": "none"}, "notes_on_the_results": {"notes": ["By Löwdin's projections in the DFT code, Ir's d orbitals hold 8.29 electrons, and dxy + dx²−y² − (dxz + dyz)/2 − dz² is −0.10, with z along the axis of Vzz. These counts move charge from anions to cations, so they compare only between sites with like neighbours, and to about 0.03 electron. A positive imbalance makes Vzz more positive, but uneven p orbitals, which aren't counted, often outweigh it.", "The gradient at Ir is less sure than the known error says.", "At Sr1, Sr2 and Ga, a coarser mesh of k-points may change the gradient by up to a quarter, or by 0.04 × 10²¹ V/m² where it is small."]}, "run_times": {"this_property": ["r²SCAN single point with electric field gradients (10 atoms, 1,260 k-points): 2.7 min on 4 vCPUs (Intel Xeon).", "r²SCAN single point with electric field gradients on a coarser k-mesh as a check (10 atoms, 600 k-points): 1.7 min on 4 vCPUs (Intel Xeon).", "r²SCAN single point (10 atoms, 288 k-points): 35 s on 4 vCPUs (AMD EPYC).", "Together these used 20 vCPU-minutes."]}}